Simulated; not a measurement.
{"series": "Capture at the levels of F_O–Zn_Al in α-Al₂O₃", "what_changes": "the charge", "about": "These values are gathered from the members' own records, and the series may have further members that aren't given here. A pair of members is compared in the methods that have both. The methods disagree on it if two put it in opposite orders, each by more than any stated margin, and it's otherwise too close to tell if one is within that margin. Signs are counted likewise. A percentage is null where the mean size is within the margin. Agreement between methods doesn't show that they're right.", "quantities": [{"quantity": "the level above the valence band, in eV", "methods_and_checks": ["DFT, in supercells of 120 to 224 sites, with the screened hybrid HSE06, r²SCAN with 1/ε∞ of exact exchange (DD-r²SCAN), the middle-range hybrid HISS and plain r²SCAN. Each has its own band edges and its own curves, along the line between the two charges' minima. A small v is a vacancy. HSE06's levels passed their lab check, missing 55 measured ones, mostly in Si, Ge and GaN, by 0.13 eV on average (10% of the gap), while HISS's and r²SCAN's failed it. HSE06's differences within a host missed by 0.14 eV, nearly their own mean size, its only three in oxides were about 0.4 eV too shallow, and no gate oxide or silicon nitride was checked."], "members": [{"member": "(+1/0)", "HSE06": 0.56, "DD-r²SCAN": 1.58, "HISS": 1.05, "r²SCAN": 0.27}, {"member": "(-1/-2)", "note": "-1 is never the stable charge. Its own record has further notes. In F_O–Zn_Al(-2), F has left its site.", "HSE06": 6.55, "DD-r²SCAN": 7.85, "HISS": 7.33, "r²SCAN": 5.77}], "agreement": {"margin": 0.03, "all methods": {"on_each_member's_sign": {"disagree": 0}, "on_each_pair's_order": {"disagree": 0}}, "DD-r²SCAN against HSE06": {"on_each_member's_sign": {"disagree": 0}, "on_each_pair's_order": {"disagree": 0}, "mean_difference": 1.16, "mean_absolute_difference_as_percent_of_the_mean_size": 32.6, "mean_absolute_difference_in_changes_between_members_as_percent_of_their_mean_size": 4.7}, "HISS against HSE06": {"on_each_member's_sign": {"disagree": 0}, "on_each_pair's_order": {"disagree": 0}, "mean_difference": 0.635, "mean_absolute_difference_as_percent_of_the_mean_size": 17.9, "mean_absolute_difference_in_changes_between_members_as_percent_of_their_mean_size": 4.8}, "r²SCAN against HSE06": {"on_each_member's_sign": {"disagree": 0}, "on_each_pair's_order": {"disagree": 0}, "mean_difference": -0.535, "mean_absolute_difference_as_percent_of_the_mean_size": 15.0, "mean_absolute_difference_in_changes_between_members_as_percent_of_their_mean_size": 8.2}}}, {"quantity": "the mean of the two charges' relaxation energies, in eV", "methods_and_checks": ["DFT, in supercells of 120 to 224 sites, with the screened hybrid HSE06, r²SCAN with 1/ε∞ of exact exchange (DD-r²SCAN), the middle-range hybrid HISS and plain r²SCAN. Each has its own band edges and its own curves, along the line between the two charges' minima. A small v is a vacancy. These missed their lab check: 20 in HSE06, mostly in GaN, were too large by 0.17 eV on average (53% of their mean), as an offset and not a factor, though changes within a host were good to 28%."], "members": [{"member": "(+1/0)", "note": "r²SCAN's rests on an extended curve.", "HSE06": 1.08, "DD-r²SCAN": 1.47, "HISS": 1.44, "r²SCAN": 0.74}, {"member": "(-1/-2)", "note": "-1 is never the stable charge. Its own record has further notes. In F_O–Zn_Al(-2), F has left its site. r²SCAN's rests on an extended curve.", "HSE06": 2.24, "DD-r²SCAN": 2.36, "HISS": 2.42, "r²SCAN": 2.23}], "agreement": {"margin": 0.03, "all methods": {"on_each_member's_sign": {"disagree": 0}, "on_each_pair's_order": {"disagree": 0}}, "DD-r²SCAN against HSE06": {"on_each_member's_sign": {"disagree": 0}, "on_each_pair's_order": {"disagree": 0}, "mean_difference": 0.255, "mean_absolute_difference_as_percent_of_the_mean_size": 15.4, "mean_absolute_difference_in_changes_between_members_as_percent_of_their_mean_size": 23.3}, "HISS against HSE06": {"on_each_member's_sign": {"disagree": 0}, "on_each_pair's_order": {"disagree": 0}, "mean_difference": 0.27, "mean_absolute_difference_as_percent_of_the_mean_size": 16.3, "mean_absolute_difference_in_changes_between_members_as_percent_of_their_mean_size": 15.5}, "r²SCAN against HSE06": {"on_each_member's_sign": {"disagree": 0}, "on_each_pair's_order": {"disagree": 0}, "mean_difference": -0.175, "mean_absolute_difference_as_percent_of_the_mean_size": 10.5, "mean_absolute_difference_in_changes_between_members_as_percent_of_their_mean_size": 28.4}}}, {"quantity": "the classical barrier to capturing a hole, in eV, where the level is in the gap and the curves give one under 2.5", "methods_and_checks": ["DFT, in supercells of 120 to 224 sites, with the screened hybrid HSE06, r²SCAN with 1/ε∞ of exact exchange (DD-r²SCAN), the middle-range hybrid HISS and plain r²SCAN. Each has its own band edges and its own curves, along the line between the two charges' minima. A small v is a vacancy. These missed their lab check: half of 16 in HSE06 were 0.12 to 2.3 eV where the measured activation energy is under 0.09, so a high one doesn't show that the real capture is slow."], "members": [{"member": "(+1/0)", "note": "DD-r²SCAN's, HISS's and r²SCAN's rest on an extended curve.", "HSE06": 0.03, "DD-r²SCAN": 0.01, "HISS": 0.02, "r²SCAN": 0.07}, {"member": "(-1/-2)", "note": "-1 is never the stable charge. Its own record has further notes. In F_O–Zn_Al(-2), F has left its site. HSE06's is over 2.5."}]}]}